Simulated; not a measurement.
{"formula": "Ba3Pt3Zn", "space_group": "C2/m", "property": "Bader charges", "method": {"name": "r²SCAN, with Bader's analysis of the density", "program": "our DFT code", "known_error": "In our tests on over 100 crystals, our DFT code's and VASP's mean charges of an element differed by 0.01 e in the median, and by about 0.3 e at most, in perchlorates, where our DFT code's match a calculation with all the electrons."}, "notes": ["Sites are numbered by element in the order of the structure's list, and are given only where an element's atoms differ by 0.05 e or more.", "A Bader charge is not an oxidation state: in a salt it's usually smaller, and in an alloy it also counts how the atoms share the space.", "Our own script averages the atoms' charges, and gives any maximum of the density on a bond between two like atoms of a non-metal or metalloid to those atoms.", "Electrons between the atoms, as in an electride, count as an atom's unless the density has a maximum there.", "The values leave out spin–orbit coupling."], "values": {"mean_charges_e": {"Ba": 1.22, "Pt": -1.29, "Zn": 0.23}, "charges_of_unlike_sites_e": {"Pt1": -1.19, "Pt2": -1.37, "Pt3": -1.32}, "mean_basin_volumes_Å3": {"Ba": 26.9, "Pt": 31.3, "Zn": 16.2}}, "structure": {"cell": {"a": 11.675, "b": 4.503, "c": 15.604, "beta": 111.5}, "sites": [["Ba", "4i", 0.0157, 0, 0.2663], ["Ba", "4i", 0.1758, 0, 0.5767], ["Ba", "4i", 0.3563, 0, 0.881], ["Pt", "4i", 0.0947, 0, 0.9593], ["Pt", "4i", 0.3164, 0, 0.2552], ["Pt", "4i", 0.4661, 0, 0.5799], ["Zn", "4i", 0.3285, 0, 0.0858]], "relaxed_in": "r²SCAN", "starting_structure": "a calculated one from the Alexandria database"}, "ground_state": {"method": "r²SCAN", "program": "our DFT code", "energy_above_hull_meV_per_atom": 45, "magnetic_order": "none"}, "run_times": {"this_property": ["Our DFT code, r²SCAN single point with Bader charges (14 atoms, 288 k-points): 32 s on 16 vCPUs (Intel Xeon)."]}}